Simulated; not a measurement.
{"formula": "Ni(O2)2F2", "space_group": "Pca2_1", "property": "phonon spectrum", "method": {"name": "harmonic phonons by finite displacements in r²SCAN+rVV10", "program": "The DFT code for the forces and phonopy 4.13 for the interpolation, with our own scripts for the force constants and sums", "known_error": "In our tests of r²SCAN on magnetic insulators, mostly with a U, the highest optical frequency at Γ, without any longitudinal shift, was typically 1% from the measured one and at worst 35% (17 crystals), and the entropy, which lacks the spins' part, up to 22% too low (4)."}, "notes": ["The force constants are from frozen waves at 8 distinct wavevectors, on a superlattice that is at least 9 Å across.", "The LO–TO splitting is from Born charges and ε∞ found by perturbation theory with PBEsol+U, on the crystal as relaxed in PBEsol+U, with a U of 6.2 eV on Ni, so the longitudinal modes and the highest frequency are less sure than the rest.", "The sums over the modes are given whether or not the crystal survives to each temperature, and leave out anharmonicity, thermal expansion and the spins' part.", "An instability between the calculated wavevectors could be missed, as could a weak one to a uniform strain.", "The Debye temperature is that of a Debye spectrum with the same mean frequency, and can lie far from the usual one, which rests on the sound waves.", "The dispersion's lines are in the reciprocal axes of the conventional cell, and run from Γ up to the wave that doubles the primitive cell. A point with * is interpolated, which is least sure for the lowest branches, and can make a real mode imaginary. At ζ = 0 the longitudinal modes have their shift for that direction. On a superlattice under 10 Å across, a low mode with * can be off by half or more, as one was in our test of HfVGe. Here the interpolation may well make the lowest modes too soft.", "Wavevectors q are in the reciprocal axes of the conventional cell.", "The remaining notes are on the crystal's structure and ground state.", "Without a U, the gap in r²SCAN+rVV10 of a compound with moments on an open d shell can be several times too narrow.", "r²SCAN+rVV10 can choose the wrong magnetic order, or give one to a crystal that really has none."], "caution": "Some of these results are doubtful; see the notes after them.", "structure": {"cell": {"a": 14.265, "b": 4.8, "c": 5.22}, "sites": [["Ni", "4a", 0.205, 0.3173, 0], ["O", "4a", 0.0512, 0.4846, 0.3078], ["O", "4a", 0.1098, 0.5766, 0.1616], ["O", "4a", 0.095, 1.0738, 0.8875], ["O", "4a", 0.081, 1.0071, 0.6669], ["F", "4a", 0.207, 0.0994, 0.3037], ["F", "4a", 0.1981, 0.5219, 0.6872]], "relaxed_in": "r²SCAN+rVV10", "starting_structure": "a calculated one from the Alexandria database"}, "values": {"has_imaginary_modes": null, "highest_frequency_cm-1": 1530, "optical_frequencies_at_gamma_cm-1": [29, 29, 30, 43, 50, 67, 67, 68, 78, 79, 80, 90, 105, 106, 108, 109, 114, 119, 124, 127, 130, 138, 140, 141, 142, 143, 147, 151, 156, 166, 169, 170, 172, 175, 177, 180, 183, 193, 197, 198, 198, 213, 213, 218, 219, 226, 226, 269, 270, 325, 328, 332, 335, 347, 347, 348, 349, 369, 369, 391, 392, 410, 411, 411, 414, 457, 457, 460, 490, 495, 495, 515, 515, 1491, 1491, 1492, 1494, 1519, 1528, 1528, 1529], "frequencies_at_zone_boundary_cm-1": {"q = (1/2, 0, 0)": [15, 15, 20, 20, 31, 31, 42, 42, 67, 67, 71, 71, 80, 80, 101, 101, 105, 105, 112, 112, 121, 121, 134, 134, 134, 134, 142, 142, 145, 145, 153, 153, 166, 166, 173, 173, 176, 176, 182, 182, 196, 196, 198, 198, 213, 213, 218, 218, 226, 226, 269, 269, 326, 326, 334, 334, 347, 347, 348, 348, 369, 369, 392, 392, 411, 411, 414, 414, 457, 457, 490, 490, 495, 495, 515, 515, 1491, 1491, 1495, 1495, 1528, 1528, 1529, 1529], "q = (1/2, 1/2, 0)": [29, 29, 36, 36, 49, 49, 59, 59, 71, 71, 75, 75, 81, 81, 96, 96, 100, 100, 108, 108, 120, 120, 127, 127, 128, 128, 142, 142, 147, 147, 157, 157, 170, 170, 172, 172, 173, 173, 180, 180, 192, 192, 199, 199, 203, 203, 221, 221, 236, 236, 270, 270, 330, 330, 334, 334, 347, 347, 348, 348, 368, 368, 390, 390, 408, 408, 420, 420, 452, 452, 456, 456, 507, 507, 515, 515, 1493, 1493, 1497, 1497, 1518, 1518, 1524, 1524], "q = (0, 1/2, 0)": [31, 31, 34, 36, 46, 51, 53, 66, 69, 72, 72, 77, 80, 86, 90, 97, 99, 101, 104, 113, 120, 121, 125, 126, 129, 136, 136, 142, 146, 151, 156, 157, 168, 170, 171, 172, 175, 176, 179, 180, 191, 194, 199, 199, 202, 204, 221, 222, 236, 236, 270, 270, 328, 332, 332, 335, 347, 347, 348, 348, 368, 368, 390, 390, 408, 408, 419, 420, 451, 454, 455, 456, 507, 507, 515, 515, 1491, 1495, 1497, 1498, 1518, 1518, 1522, 1525], "q = (1/2, 0, 1/2)": [42, 42, 42, 42, 59, 59, 59, 59, 75, 75, 75, 75, 89, 89, 89, 89, 106, 106, 106, 106, 126, 126, 126, 126, 136, 136, 136, 136, 142, 142, 142, 142, 160, 160, 160, 160, 187, 187, 187, 187, 196, 196, 196, 196, 208, 208, 208, 208, 252, 252, 252, 252, 330, 330, 330, 330, 348, 348, 348, 348, 380, 380, 380, 380, 421, 421, 421, 421, 454, 454, 454, 454, 521, 521, 521, 521, 1494, 1494, 1494, 1494, 1523, 1523, 1523, 1523], "q = (0, 0, 1/2)": [43, 43, 45, 45, 51, 51, 65, 65, 75, 75, 75, 75, 89, 89, 90, 90, 103, 103, 110, 110, 127, 127, 128, 128, 131, 131, 131, 131, 142, 142, 146, 146, 158, 158, 162, 162, 187, 187, 187, 187, 196, 196, 196, 196, 208, 208, 209, 209, 252, 252, 252, 252, 330, 330, 330, 330, 348, 348, 348, 348, 379, 379, 381, 381, 421, 421, 421, 421, 454, 454, 454, 454, 520, 520, 523, 523, 1494, 1494, 1495, 1495, 1522, 1522, 1523, 1523], "q = (0, 1/2, 1/2)": [47, 47, 53, 53, 64, 64, 69, 69, 80, 80, 81, 81, 87, 87, 90, 90, 101, 101, 108, 108, 114, 114, 120, 120, 129, 129, 135, 135, 141, 141, 143, 143, 163, 163, 166, 166, 181, 181, 184, 184, 191, 191, 193, 193, 208, 208, 209, 209, 257, 257, 258, 258, 333, 333, 334, 334, 344, 344, 345, 345, 381, 381, 382, 382, 425, 425, 425, 425, 454, 454, 454, 454, 510, 510, 511, 511, 1495, 1495, 1496, 1496, 1520, 1520, 1520, 1520], "q = (1/2, 1/2, 1/2)": [49, 49, 49, 49, 67, 67, 67, 67, 80, 80, 80, 80, 90, 90, 90, 90, 102, 102, 102, 102, 119, 119, 119, 119, 132, 132, 132, 132, 142, 142, 142, 142, 165, 165, 165, 165, 182, 182, 182, 182, 192, 192, 192, 192, 209, 209, 209, 209, 257, 257, 257, 257, 333, 333, 333, 333, 345, 345, 345, 345, 381, 381, 381, 381, 425, 425, 425, 425, 454, 454, 454, 454, 510, 510, 510, 510, 1495, 1495, 1495, 1495, 1520, 1520, 1520, 1520]}, "dispersion_cm-1": {"(ζ, 0, 0)": {"ζ = 0": [0, 0, 0, 29, 29, 31, 43, 50, 67, 68, 73, 78, 79, 80, 90, 105, 106, 108, 109, 116, 119, 124, 127, 130, 138, 140, 141, 142, 143, 147, 152, 156, 166, 169, 170, 172, 175, 177, 180, 183, 193, 197, 198, 198, 213, 213, 218, 219, 226, 228, 269, 270, 325, 328, 332, 335, 347, 347, 348, 349, 369, 369, 391, 392, 411, 411, 413, 414, 457, 457, 485, 490, 495, 495, 515, 515, 1491, 1491, 1492, 1494, 1521, 1528, 1528, 1529], "ζ = 1/4*": [8, 10, 16, 23, 26, 37, 41, 46, 66, 68, 71, 76, 79, 79, 94, 104, 106, 108, 109, 115, 119, 123, 130, 132, 137, 138, 141, 142, 144, 147, 152, 155, 164, 168, 172, 172, 175, 176, 181, 183, 194, 197, 198, 198, 213, 213, 218, 219, 226, 228, 269, 270, 325, 327, 333, 335, 347, 347, 348, 349, 369, 369, 392, 392, 411, 411, 413, 414, 457, 457, 486, 490, 495, 495, 515, 515, 1491, 1491, 1493, 1495, 1523, 1527, 1528, 1530], "ζ = 1/2": [15, 15, 20, 20, 31, 31, 42, 42, 67, 67, 71, 71, 80, 80, 101, 101, 105, 105, 112, 112, 121, 121, 134, 134, 134, 134, 142, 142, 145, 145, 153, 153, 166, 166, 173, 173, 176, 176, 182, 182, 196, 196, 198, 198, 213, 213, 218, 218, 226, 226, 269, 269, 326, 326, 334, 334, 347, 347, 348, 348, 369, 369, 392, 392, 411, 411, 414, 414, 457, 457, 490, 490, 495, 495, 515, 515, 1491, 1491, 1495, 1495, 1528, 1528, 1529, 1529]}, "(0, ζ, 0)": {"ζ = 0": [0, 0, 0, 29, 29, 30, 43, 50, 67, 68, 68, 78, 79, 80, 91, 105, 106, 109, 109, 114, 119, 124, 128, 130, 138, 139, 141, 142, 143, 147, 151, 156, 166, 169, 170, 172, 175, 177, 180, 183, 193, 197, 198, 200, 213, 213, 219, 219, 226, 226, 269, 270, 325, 329, 332, 335, 347, 347, 349, 349, 369, 370, 391, 392, 410, 411, 414, 422, 457, 458, 460, 490, 495, 507, 515, 515, 1491, 1491, 1491, 1494, 1519, 1528, 1528, 1529], "ζ = 1/4*": [15, 16, 25, 36, 37, 44, 48, 53, 64, 70, 70, 77, 77, 83, 90, 101, 104, 107, 112, 113, 113, 125, 127, 130, 134, 135, 140, 140, 145, 150, 153, 157, 167, 170, 172, 173, 174, 177, 178, 179, 192, 196, 199, 199, 208, 209, 220, 221, 232, 232, 270, 270, 327, 330, 332, 335, 347, 348, 348, 348, 368, 369, 390, 391, 408, 412, 416, 421, 455, 456, 457, 470, 502, 507, 515, 515, 1491, 1493, 1493, 1496, 1518, 1524, 1525, 1527], "ζ = 1/2": [31, 31, 34, 36, 46, 51, 53, 66, 69, 72, 72, 77, 80, 86, 90, 97, 99, 101, 104, 113, 120, 121, 125, 126, 129, 136, 136, 142, 146, 151, 156, 157, 168, 170, 171, 172, 175, 176, 179, 180, 191, 194, 199, 199, 202, 204, 221, 222, 236, 236, 270, 270, 328, 332, 332, 335, 347, 347, 348, 348, 368, 368, 390, 390, 408, 408, 419, 420, 451, 454, 455, 456, 507, 507, 515, 515, 1491, 1495, 1497, 1498, 1518, 1518, 1522, 1525]}, "(0, 0, ζ)": {"ζ = 0": [0, 0, 0, 29, 29, 30, 43, 50, 67, 67, 68, 78, 79, 80, 90, 105, 106, 108, 109, 114, 120, 124, 127, 130, 138, 139, 141, 143, 143, 147, 151, 156, 166, 169, 170, 172, 175, 177, 180, 183, 193, 197, 198, 200, 213, 213, 218, 220, 226, 226, 269, 270, 325, 328, 332, 335, 347, 347, 348, 349, 369, 372, 391, 392, 410, 411, 414, 427, 457, 458, 460, 490, 495, 515, 515, 540, 1491, 1491, 1491, 1494, 1519, 1528, 1528, 1529], "ζ = 1/4*": [6, 15, 22, 35, 46, 48, 58, 59, 65, 71, 72, 80, 81, 88, 94, 99, 106, 106, 113, 116, 119, 121, 122, 125, 132, 132, 140, 142, 142, 142, 144, 150, 159, 165, 166, 167, 176, 180, 182, 183, 188, 193, 194, 200, 210, 210, 230, 231, 237, 237, 259, 261, 327, 328, 332, 333, 348, 348, 348, 348, 372, 374, 386, 387, 415, 417, 419, 425, 455, 456, 458, 469, 514, 517, 518, 534, 1492, 1493, 1493, 1495, 1520, 1524, 1526, 1527], "ζ = 1/2": [43, 43, 45, 45, 51, 51, 65, 65, 75, 75, 75, 75, 89, 89, 90, 90, 103, 103, 110, 110, 127, 127, 128, 128, 131, 131, 131, 131, 142, 142, 146, 146, 158, 158, 162, 162, 187, 187, 187, 187, 196, 196, 196, 196, 208, 208, 209, 209, 252, 252, 252, 252, 330, 330, 330, 330, 348, 348, 348, 348, 379, 379, 381, 381, 421, 421, 421, 421, 454, 454, 454, 454, 520, 520, 523, 523, 1494, 1494, 1495, 1495, 1522, 1522, 1523, 1523]}}, "density_of_states": {"bin_width_cm-1": 100, "percent_of_modes": [19, 33, 10, 14, 10, 5, 0, 0, 0, 0, 0, 0, 0, 0, 5, 5]}, "mean_frequency_cm-1": 344, "mean_frequency_by_element_cm-1": {"Ni": 243, "O": 387, "F": 309}, "debye_temperature_of_the_mean_frequency_K": 661, "widest_gap_cm-1": 951, "branch_groups": [{"branches": 52, "range_cm-1": [0, 270], "kinetic_energy_percent": {"O": 63, "F": 21, "Ni": 16}}, {"branches": 4, "range_cm-1": [325, 335], "kinetic_energy_percent": {"O": 77, "F": 19}}, {"branches": 4, "range_cm-1": [344, 349], "kinetic_energy_percent": {"O": 83, "F": 16}}, {"branches": 4, "range_cm-1": [368, 393], "kinetic_energy_percent": {"F": 75, "O": 14, "Ni": 10}}, {"branches": 4, "range_cm-1": [407, 432], "kinetic_energy_percent": {"F": 70, "Ni": 23}}, {"branches": 8, "range_cm-1": [450, 540], "kinetic_energy_percent": {"F": 71, "Ni": 27}}, {"branches": 4, "range_cm-1": [1491, 1498], "kinetic_energy_percent": {"O": 100}}, {"branches": 4, "range_cm-1": [1518, 1530], "kinetic_energy_percent": {"O": 100}}], "zero_point_energy_meV_per_atom": 64.1, "vibrational_free_energy_meV_per_atom": {"50 K": 63, "100 K": 60, "200 K": 44, "298 K": 19, "600 K": -94, "1000 K": -299}, "vibrational_entropy_J_per_K_mol_atoms": {"50 K": 3.8, "100 K": 10.0, "200 K": 20.4, "298 K": 28.0, "600 K": 43.0, "1000 K": 54.9}, "isochoric_heat_capacity_J_per_K_mol_atoms": {"50 K": 6.0, "100 K": 11.9, "200 K": 17.7, "298 K": 20.1, "600 K": 22.7, "1000 K": 23.9}, "isochoric_specific_heat_at_298_K_J_per_g_K": 0.875, "mean_on_site_force_constant_N_per_m": {"Ni": 294, "O": 386, "F": 130}, "rms_displacement_along_one_axis_at_298_K_Å": null, "rms_displacement_along_one_axis_at_0_K_Å": null, "rms_displacement_by_axis_at_298_K_Å": null}, "ground_state": {"method": "r²SCAN+rVV10", "program": "dft", "energy_above_hull_meV_per_atom": 130, "magnetic_order": "antiferromagnetic"}, "notes_on_the_results": {"notes": ["No mode is imaginary at the wavevectors that were calculated. Between them the interpolation dips to 16i cm⁻¹ in a few modes, which is probably its own error. Calculated directly at q = (0, 0, 1/6), where it gave 16i, the lowest mode is 14 cm⁻¹. The interpolation dips at q = (1/2, 1/4, 1/8) too, where there is no direct result.", "The mode of 15 cm⁻¹ at q = (1/2, 0, 0) is within the calculation's noise of zero, and so might be imaginary.", "The optical frequencies at Γ are without the shift of the longitudinal modes, which takes none above the highest.", "The zone's boundary is listed only where a wave doubles the cell. The softest mode there has 43% of its kinetic energy on O, 34% on Ni and 23% on F, and moves the atoms mostly along b. O moves furthest.", "The displacements are unsettled and may be far off, and the sums at 50 to 200 K are less sure than the rest, since they rest on the longest waves, which the interpolation makes too soft.", "The forces are those of its calculated antiferromagnetic order at 0 K.", "The remaining notes are on the crystal's structure and ground state.", "The crystal's relaxation moved far from the starting structure."]}, "run_times": {"this_property": ["r²SCAN+rVV10 single point, 190 runs (spin-polarised): from 64 s (56 atoms, 48 k-points) to 10 min (112 atoms, 24 k-points) on 16 vCPUs (AMD EPYC), summing to 11 h.", "r²SCAN+rVV10 single point, 21 runs (336 atoms, 8 k-points, spin-polarised): 5.7 to 13 min each on 32 vCPUs (AMD EPYC), summing to 3.4 h.", "PBEsol+U single point (56 atoms, 16 k-points, spin-polarised): 19 s on 16 vCPUs (AMD EPYC).", "PBEsol+U relaxation, 3 runs (56 atoms, spin-polarised): from 25 s (12 k-points, 2 steps) to 89 s (16 k-points, 15 steps) on 16 vCPUs (AMD EPYC), summing to 2.7 min.", "PBEsol+U single point with band energies, 2 runs (56 atoms, 48 k-points, spin-polarised): 54 s (bands at 4 k-points) and 96 s (bands at 39 k-points) on 16 vCPUs (AMD EPYC).", "PBEsol+U DFPT permittivity and Born charges with their ground state (56 atoms, 16 k-points, further k-points of its own for the field's response, spin-polarised): 2.1 min on 16 vCPUs (AMD EPYC).", "phonopy, phonon spectrum and thermal properties from given force constants (28 atoms): 7 s on 4 vCPUs (AMD EPYC).", "phonopy, phonon density of states from given force constants (28 atoms): 3 s on 4 vCPUs (AMD EPYC).", "phonopy, phonon dispersion from given force constants (28 atoms): 2 s on 4 vCPUs (AMD EPYC).", "Together these used 281 vCPU-hours."]}}